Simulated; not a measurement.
{"step": "cyclo[CCCH2CH2CH(O)CCHCH]* → CHCHCCH(O)CH2CH2CC*", "face": "Ir(100)", "about": "Part of a network of reactions for the thermal atomic layer deposition of Ir on itself. The slab was cut from the crystal at rev-vdW-DF2's lattice (a = 3.859 Å), and is 7.7 Å thick, with its lowest 60% of atoms held. In rev-vdW-DF2 its surface energy is 22% above that of the lowest face that was tried, (111). In rev-vdW-DF2's tests of this slab with Cl, CO and an adatom, a finer k-mesh than the energies' moved an energy of adsorption by up to 0.009 eV (0.5%), a wider cell (where the site was the same) by 0.02 eV (0.9%), and more held layers by 0.06 eV (3.3%), where the percentages are of those energies' mean size. This face is as it was cut. A real clean Ir(100) takes on a denser, nearly hexagonal top layer, which many adsorbates undo, and which wasn't calculated.", "method": "Plane-wave PAW DFT in our DFT code. rev-vdW-DF2 made the structures and vibrations, from starts that learned potentials proposed, and r²SCAN+rVV10, optB88-vdW and RPBE are single points on those structures. optB88-vdW is close kin to rev-vdW-DF2, so their agreement shows little, and RPBE has no dispersion, so it binds large fragments too weakly. A star marks what is adsorbed. Each fragment is alone in its cell on a clean face, where a film that grows is crowded and rough. Energies are electronic, with no zero-point energy unless they say so. The slab is Ir80, with its lowest 48 atoms held, in a cell of 1.19 nm² by 25 Å, with a dipole correction. Its k-mesh is 2×2 shifted for structures and 3×3 shifted for energies, which are extrapolated from a Gaussian smearing of 0.2 eV. Each energy had a search for lower electronic states. rev-vdW-DF2's also tested for a magnet, and the other methods have spin only where it found one. Wavenumbers are with the slab held still, so by the reduced mass the stretch of a bond to one of its atoms is too low, by up to about half where that atom is much the lighter. Reactants and products are each at their lowest found, and apart, from runs that aren't among those timed here. Atoms count as bonded within 1.22 times the sum of their covalent radii plus 0.1 Å, and hollows of different stacking aren't told apart.", "search": "The learned potential PET-MAD began 18 scans and 40 guesses with the bonds half made, and refined the lowest, which it also tried at 24 other places. Another learned potential climbed from 32 copies of the lowest tops. DFT tried 4 of the lowest paths, and a lower one may exist. Moves between sites and conformers are taken to be faster than the step. One calculator jumped between all these structures, which is the likely cause of any warning on its trajectory's energy.", "known_errors": ["Against 15 barriers of small molecules on Ru, Rh, Ir and NiAl, derived from measurements (three are those of functionals that match molecular beams, one of them RPBE), the mean absolute error was 0.41 eV (46% of the mean size) in rev-vdW-DF2, 0.50 (55%) in r²SCAN+rVV10, 0.35 (39%) in optB88-vdW and 0.16 (18%) in RPBE. On average rev-vdW-DF2 put the 7 from the gas 0.56 eV (77%) too low, the 5 splittings on the surface 0.29 eV (31%) too low and the 3 recombinations 0.28 eV (22%) too high. In rev-vdW-DF2, 29 differences between them of over 0.2 eV (0.87 on average) were 58% off, and 86% had the right sign. So rev-vdW-DF2 missed our pass mark (0.2 eV and 25%, with differences under 50% off and 85% right in sign). RPBE met it. Trends between faces are barely tested. No measured case had a halogen, a precursor or a large ligand, or was on Mo or a silicide.", "A random 162 steps were searched again on PET-MAD alone, about three times as hard and from another seed. In rev-vdW-DF2 its top was over 0.1 eV lower (about 14% of a typical barrier) in 24, and that much higher in 11. Only 10 of the lower ones were converged saddles that lead to the products, and those were at most 0.5 eV lower.", "As a test of the program alone, VASP made r²SCAN+rVV10 single points on the same structures for 1099 steps of smaller fragments without spin. Its barriers differed from our DFT code's by a mean 0.004 eV (0.6% of their mean size), and by at most 0.03."], "outcome": "The top is a saddle that was converged on DFT's forces, with a negative curvature along its mode. DFT relaxations from its two sides gave the structures before and after it. Those could stop at 0.05 eV/Å, so either may be a shelf and no true minimum.", "top_above_the_reactants_eV": {"rev-vdW-DF2": 0.76, "r²SCAN+rVV10": 0.82, "optB88-vdW": 0.74, "RPBE": 0.79, "range": "0.08 eV, 10% of their mean size (0.08 eV without RPBE)"}, "reaction_energy_eV": {"rev-vdW-DF2": -0.92, "r²SCAN+rVV10": -1.03, "optB88-vdW": -0.91, "RPBE": -0.9, "range": "0.13 eV, 14% of their mean size (0.12 eV without RPBE)", "signs": "agree"}, "rates": {"about": "By transition-state theory, at kT/h over the highest in free energy of the top and the two sides, with no tunnelling, diffusion or count of equivalent paths. Where two fragments meet, a constant is per site, and is to be multiplied by both coverages. The adsorbate's atoms vibrate harmonically on a rigid slab, with imaginary modes and those under 50 cm⁻¹ raised to that, which understates the entropy of what is loosely bound.", "°C": [200, 300, 400], "forward": {"rev-vdW-DF2_zero_point_change_to_the_top_eV": -0.06, "rev-vdW-DF2_prefactor_over_the_top_at_300_°C_per_s": "9.8e+12", "log10_rate_constant_per_s": {"rev-vdW-DF2": [5.4, 6.8, 7.7], "r²SCAN+rVV10": [4.8, 6.3, 7.4], "optB88-vdW": [5.7, 7.0, 7.9], "RPBE": [5.1, 6.6, 7.6], "range": [0.9, 0.7, 0.5], "range_without_RPBE": [0.9, 0.7, 0.5]}}, "backward": {"rev-vdW-DF2_zero_point_change_to_the_top_eV": -0.03, "rev-vdW-DF2_prefactor_over_the_top_at_300_°C_per_s": "8.5e+12", "log10_rate_constant_per_s": {"rev-vdW-DF2": [-4.7, -1.6, 0.6], "r²SCAN+rVV10": [-6.5, -3.1, -0.7], "optB88-vdW": [-4.4, -1.3, 0.8], "RPBE": [-4.8, -1.6, 0.6], "range": [2.1, 1.8, 1.5], "range_without_RPBE": [2.1, 1.8, 1.5]}}}, "in_rev-vdW-DF2": {"apart": {"cyclo[CCCH2CH2CH(O)CCHCH]*": "O to 2 Ir; C to 2 Ir (×3); C to 1 Ir (×2)", "CHCHCCH(O)CH2CH2CC*": "C to 3 Ir; C to 2 Ir (×3); O to 2 Ir; C to 1 Ir"}, "along_the_path": {"before": {"eV_against_the_top_on_the_structures_mesh": -0.51, "parting_C7–C9_Å": 1.49, "bonded": "O to 2 Ir; C to 2 Ir (×3); C to 1 Ir"}, "top": {"eV_against_the_top_on_the_structures_mesh": 0.0, "parting_C7–C9_Å": 1.94, "bonded": "O to 2 Ir; C to 2 Ir (×2); C to 1 Ir; C to 3 Ir"}, "after": {"eV_against_the_top_on_the_structures_mesh": -1.67, "parting_C7–C9_Å": 3.06, "bonded": "O to 2 Ir; C to 2 Ir (×3); C to 1 Ir; C to 3 Ir"}}, "at_the_top": {"bonds_to_the_slab_Å": {"O1–Ir(s)": [2.11, 2.12], "C4–Ir(s)": [2.08, 2.12], "C7–Ir(s)": [2.06], "C9–Ir(s)": [2.06, 2.08, 2.48], "C10–Ir(s)": [2.07, 2.13]}, "own_bonds_Å": {"O1–C2": 1.45, "C2–C4": 1.53, "C4–C5": 1.46, "C5–C7": 1.39, "C9–C10": 1.44, "C10–C11": 1.51, "C2–C14": 1.56, "C11–C14": 1.55}, "bader_charge_e": -1.04, "bader_charges_e": {"O1": -0.92, "C2": 0.46, "C4": -0.23, "C5": -0.02, "C7": -0.14, "C9": -0.3, "C10": -0.2, "C11": 0.06, "C14": 0.03}, "work_function_eV": {"clean": 5.81, "with_it": 4.68}, "d_band_centre_of_the_bonded_atoms_when_clean_eV": -2.02, "largest_move_of_a_slab_atom_Å": 0.18, "wavenumbers_cm-1": "454i 153 172 193 232 267 304 352 355 365 404 446 479 502 515 558 586 608 666 747 788 842 873 890 896 992 1000 1026 1057 1130 1170 1182 1225 1228 1235 1253 1300 1315 1365 1404 1409 2894 2908 2933 2968 2979 2982 3062", "structure_Å": "O1 0.00 0.00 1.60; C2 0.20 -1.17 2.43; H3 -0.58 -1.11 3.22; C4 0.03 -2.47 1.65; C5 0.11 -3.69 2.44; H6 -0.33 -3.67 3.45; C7 0.86 -4.81 2.09; H8 0.98 -5.62 2.81; C9 2.55 -4.26 1.29; C10 2.76 -2.88 1.60; C11 2.59 -2.24 2.97; H12 2.29 -3.03 3.67; H13 3.58 -1.88 3.30; C14 1.62 -1.04 3.06; H15 1.53 -0.76 4.12; H16 2.09 -0.17 2.56; Ir(s) -1.47 0.21 0.09; Ir(s) 1.39 0.23 0.03; Ir(s) -1.38 -2.53 0.07; Ir(s) 1.36 -2.48 0.05; Ir(s) 1.23 -5.31 0.12; Ir(s) 3.99 -5.21 0.13; Ir(s) 4.08 -2.45 0.06"}}, "run_times": ["a search for a fragment's poses with the learned potential PET-MAD (96 atoms): 736 s on 16 vCPUs (AMD EPYC).", "a search for a step's saddles with the learned potential PET-MAD (96 atoms): 2,145 s on 16 vCPUs (Intel Xeon).", "rev-vdW-DF2 search for a saddle and its ends in our DFT code, with the learned potential PET-MAD choosing the steps, 2 runs (96 atoms): 1,105 to 1,295 s each on 16 vCPUs (AMD EPYC, Intel Xeon).", "rev-vdW-DF2 relaxation of a slab in our DFT code (80 atoms): 58 s on 16 vCPUs (Intel Xeon).", "rev-vdW-DF2 single point on a slab in our DFT code, with a search for lower electronic states, 3 runs (80 to 96 atoms): 29 to 641 s each on 16 vCPUs (AMD EPYC).", "r²SCAN+rVV10 single point on a slab in our DFT code, with a search for lower electronic states, 2 runs (80 to 96 atoms): 193 to 355 s each on 16 vCPUs (AMD EPYC).", "optB88-vdW single point on a slab in our DFT code, with a search for lower electronic states, 2 runs (80 to 96 atoms): 49 to 98 s each on 16 vCPUs (AMD EPYC).", "RPBE single point on a slab in our DFT code, with a search for lower electronic states, 2 runs (80 to 96 atoms): 56 to 80 s each on 16 vCPUs (AMD EPYC, Intel Xeon).", "searches for saddles and their ends with a learned potential, and not DFT (96 atoms): 6 s on one shared H100.", "rev-vdW-DF2 force constants of an adsorbate by finite differences in our DFT code, 3 runs (96 atoms): 898 to 1,451 s each on 16 vCPUs (Intel Xeon)."]}